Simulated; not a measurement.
{"formula": "La2O3", "space_group": "R-3c", "property": "large polarons", "method": {"name": "r²SCAN, by Fröhlich's model and Feynman's solution of it, from the band masses, the Born charges and the vibrations at Γ", "program": "dft", "known_error": "In our tests on six simple semiconductors and halides, the electrons' coupling lay within 20% of the value that follows from measurements in five (listed by Devreese, arXiv:cond-mat/0004497) and was half of it in CuCl (whose measured phonon we took from memory), and holes, edges of d or f bands and compounds of Pb, Bi or Po weren't tested."}, "notes": ["Masses are in electron masses, at the polar phonons' energy from each band edge, and α is the Fröhlich coupling. The model leaves out short-range forces, which can trap a carrier whatever its α.", "Here k is in the reciprocal vectors of the cell that is given.", "The remaining notes are on the crystal's structure and ground state.", "The gap in r²SCAN is typically 20 to 30% too narrow, by our tests."], "values": {"electron_frohlich_coupling": 2.24, "electron_polaron_binding_meV": 150, "electron_polaron_mass_m_e": 1.0, "hole_frohlich_coupling": 3.63, "hole_polaron_binding_meV": 248, "hole_polaron_mass_m_e": null, "mean_longitudinal_polar_phonon_meV": 65}, "structure": {"cell": {"a": 6.251, "c": 15.628}, "sites": [["La", "12c", 0, 0, 0.1374], ["O", "18e", 0.2856, 0, 0.25]], "relaxed_in": "r²SCAN", "starting_structure": "a calculated one from the Alexandria database"}, "ground_state": {"method": "r²SCAN", "program": "dft", "energy_above_hull_meV_per_atom": 51, "magnetic_order": "none"}, "notes_on_the_results": {"notes": ["ε∞ is 4.20 and ε₀ is 21.6, and 1/ε∞ − 1/ε₀, as a mean over directions, is 0.192. The longitudinal polar modes that screen most lie at about 66 meV.", "Electrons, at Γ: the conductivity mass is 0.66, and α uses ⟨√m⟩² = 0.65. Summed over the polar modes, α is 2.24, and with a mean phonon of 65 meV the length √(ħ/2mω) is 9.5 Å. The polaron is bound by 150 meV, and its mass is 1.0.", "Holes, at a point near k = (0, 0.56, 0.45): the conductivity mass is 1.7, and α uses ⟨√m⟩² = 1.7. Summed over the polar modes, α is 3.63, and with a mean phonon of 65 meV the length √(ħ/2mω) is 5.9 Å. The polaron is bound by 248 meV, and its mass is 4.5. With the band's anisotropy, the coupling adds to the polaron's mass, to first order, as α = 4.36 would in a round band. By direction and band, the masses run from about 0.80 to 6.6 or more, so one mass stands for them only roughly. So heavy a carrier, with so short a length, may really be a small polaron, which this model doesn't describe. The band is no ellipsoid, and by a rough estimate its warping could change the polaron's mass by over a fifth. So the polaron's mass counts as no value. Another valley at a point near k = (0.28, 0, 0.33), 0.08 eV further from the gap, is left out.", "Each band within 0.12 eV of an edge is calculated out to 0.4 Å⁻¹ from it, and interpolated smoothly between the calculated directions. The conductivity mass is from the carriers' mean squared speed in those bands, by Boltzmann's weights. Their kT is set to two fifths of the phonons' energy, so that a parabolic band's current would be carried at that energy.", "For the coupling and the range of masses, a band is taken as a parabola in each direction, which understates α and the polaron's mass where it flattens further out. Where it doesn't reach the phonons' energy, the parabola is fitted where it comes nearest to that, and is rough. In the coupling, a split-off band counts by its Boltzmann factor at 300 K, or is left out if it's over 0.04 eV away and flat in some direction. A polaron's mass is the conductivity mass times the factor that Feynman's whole solution gives for the ellipsoid that best fits its band.", "The remaining notes are on the crystal's structure and ground state.", "The crystal lies 51 meV per atom above another structure of this formula, one from the Materials Project in space group P-3m1."]}, "run_times": {"this_property": ["r²SCAN DFPT Γ-point phonons, permittivity and Born charges with their ground state (10 atoms, 4×4×4 k-mesh, further k-points of its own for the field's response): 16 s on 16 vCPUs (AMD EPYC).", "r²SCAN single point with band energies, 5 runs (10 atoms, 4×4×4 k-mesh): from 7 s (bands at 1 k-point) to 15 s (bands at 56 k-points) on 4 vCPUs (Intel Xeon), summing to 47 s.", "r²SCAN single point with band energies (10 atoms, 4×4×4 k-mesh, bands at 197 k-points): 6 s on 16 vCPUs (AMD EPYC).", "r²SCAN single point with band energies (10 atoms, 4×4×4 k-mesh, bands at 197 k-points): 33 s on 4 vCPUs (Intel Xeon).", "Together these used 11 vCPU-minutes."]}}